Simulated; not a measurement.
{"formula": "Y2Ag3Al5", "space_group": "Ibam", "property": "orbital make-up of the electronic states", "method": {"name": "r²SCAN, with Löwdin's projections of the states", "program": "our DFT code", "known_error": "In our tests on 61 crystals, our DFT code and VASP agreed within 0.05 eV on a centre and 1 point on a share nine times in ten, but another choice of orbitals often changes a share by 10 to 60% of itself, and typically moves a centre by 0.1 eV, or by 0.3 for an early metal's d and 0.7 for a metal's p."}, "notes": ["Our DFT code projects the states on free atoms' orbitals, made orthogonal by Löwdin's method, and our own script averages over energy, so counts and shares are approximate.", "A shell's centre is the mean energy of the middle 80% of its filled states, over all its element's atoms, and its marks are the means around their 10% and 90% points. Its count includes its share of the bonds, so a formally empty shell has one too.", "Energies are from the Fermi level, and states are counted down to −12 eV, or −17 for Y 4d and Al 3p. A shell may have gaps between its marks, so its centre is a mean and needn't be a level. Weight in a distant band can pull a mark far out, and the centre too.", "Densities of states are of both spins, and are converged to about 5%, except beside narrow peaks and in dips. Those at the Fermi level are averaged over about 0.1 eV, so beside a steep edge they take in its tail.", "The rest of the states lies in shells that aren't named, such as most elements' outer s, or in no orbital, as between the atoms. Most metals' empty p shells aren't projected on, so their neighbours' counts and shares take in part of that weight.", "The d shell of Y is wide enough to take in part of the neighbours' states, so its weight in the filled states and at the Fermi level can be too high."], "structure": {"cell": {"a": 10.918, "b": 11.973, "c": 6.02}, "sites": [["Y", "8j", 0.2426, 0.3709, 0], ["Ag", "4a", 0, 0, 0.25], ["Ag", "8j", 0.1297, 0.6286, 0], ["Al", "4b", 0.5, 0, 0.25], ["Al", "8g", 0, 0.2421, 0.25], ["Al", "8j", 0.145, 0.1161, 0]], "relaxed_in": "r²SCAN", "starting_structure": "a calculated one from the Alexandria database"}, "values": {"filled_shells": {"Y 4d": {"electrons_per_atom": 2.1, "centre_eV": -1.97, "lower_mark_eV": -6.0, "upper_mark_eV": -0.3}, "Ag 4d": {"electrons_per_atom": 9.7, "centre_eV": -5.89, "lower_mark_eV": -6.6, "upper_mark_eV": -4.8}, "Al 3p": {"electrons_per_atom": 2.4, "centre_eV": -3.0, "lower_mark_eV": -6.8, "upper_mark_eV": -0.6}}, "states_at_the_fermi_level_per_eV_per_atom": 0.35, "mean_states_per_eV_per_atom_in_ranges_from_the_fermi_level": {"−1.5 to 0 eV": 0.48, "−0.3 to 0 eV": 0.39, "0 to 0.3 eV": 0.34, "0 to 1.5 eV": 0.27}, "shares_at_the_fermi_level_percent": {"Y 4d": 42, "Al 3p": 40, "Ag 4d": 5, "the rest": 13}, "states_at_the_fermi_level_per_eV_per_atom_of_its_element": {"Y 4d": 0.75, "Ag 4d": 0.058, "Al 3p": 0.28}}, "ground_state": {"method": "r²SCAN", "program": "our DFT code", "energy_above_hull_meV_per_atom": 34, "magnetic_order": "none"}, "notes_on_the_results": {"notes": ["Within 1.5 eV of the Fermi level the density of states, per eV and atom and averaged over about 0.1 eV, is highest (0.55) at −1.20 eV. Within 1.5 eV of the Fermi level it is lowest (0.18) at +1.45 eV."]}, "run_times": {"this_property": ["Our DFT code, r²SCAN single point with density of states (20 atoms, 7×7×7 k-mesh, 12×12×12 k-mesh for the density of states): 46 s on 16 vCPUs (AMD EPYC)."]}}